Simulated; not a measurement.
{"formula": "CeTa3O9", "space_group": "C2/m", "property": "Bader charges", "method": {"name": "r²SCAN+U (U = 1 eV on Ce), with Bader's analysis of the density", "program": "our DFT code", "known_error": "In our tests on over 100 crystals, our DFT code's and VASP's mean charges of an element differed by 0.01 e in the median, and by about 0.3 e at most, in perchlorates, where our DFT code's match a calculation with all the electrons."}, "notes": ["Sites are numbered by element in the order of the structure's list, and are given only where an element's atoms differ by 0.05 e or more.", "A Bader charge is not an oxidation state: in a salt it's usually smaller, and in an alloy it also counts how the atoms share the space.", "Our own script averages the atoms' charges, and gives any maximum of the density on a bond between two like atoms of a non-metal or metalloid to those atoms.", "The values leave out spin–orbit coupling.", "The remaining notes are on the crystal's structure and ground state.", "A real form can lie above another if it is made at high pressure or temperature. DFT can also misrank two forms, as r²SCAN puts rutile above anatase, and hcp Co above bcc.", "In our tests on UO₂, CeO₂ and CeF₃, the gap in r²SCAN+U was about 1 to 3 eV too narrow (against the measured gaps in Chen and Kaltsoyannis, J. Phys. Chem. C 126, 11426, 2022; Lukens et al., Chemical Science, 2023; and Itoh et al., Journal of Luminescence, 2009).", "r²SCAN+U can choose the wrong magnetic order, or give one to a crystal that really has none."], "caution": "The crystal's structure or ground state is in some doubt; see the notes after the results.", "structure": {"cell": {"a": 12.444, "b": 7.642, "c": 6.598, "beta": 93.45}, "sites": [["Ce", "4i", 0.2402, 0, 0.5472], ["Ta", "4e", 0.25, 0.25, 0], ["Ta", "8j", 0.0319, 0.2491, 0.2623], ["O", "4i", 0.0376, 0, 0.2285], ["O", "4i", 0.2318, 0, 0.9254], ["O", "4i", 0.4331, 0, 0.7064], ["O", "8j", 0.0912, 0.2324, 0.5653], ["O", "8j", 0.0918, 0.2819, 0.9515], ["O", "8j", 0.2054, 0.2154, 0.2765]], "relaxed_in": "r²SCAN+U (U = 1 eV on Ce)", "starting_structure": "a measured one from the Crystallography Open Database"}, "values": {"mean_charges_e": {"Ce": 2.25, "Ta": 3.05, "O": -1.27}, "charges_of_unlike_sites_e": {"O1": -1.21, "O2": -1.28, "O3": -1.28, "O4": -1.26, "O5": -1.26, "O6": -1.29}, "mean_basin_volumes_Å3": {"Ce": 17.2, "Ta": 8.9, "O": 12.5}}, "ground_state": {"method": "r²SCAN+U", "program": "our DFT code", "energy_above_hull_meV_per_atom": 7, "magnetic_order": "antiferromagnetic", "kind_of_order_is_decided_in_this_method": false}, "notes_on_the_results": {"notes": ["The remaining notes are on the crystal's structure and ground state.", "The crystal lies 7 meV per atom above another structure of this formula, one built by analogy with a form of NdTa₃O₉, in space group P2_1/m.", "The magnetic order is undecided, since the lowest states are too close to rank with confidence.", "The gap depends on the order: in r²SCAN+U and on the same k-points, another state, with a net moment of 1.0 μB per formula unit, has a gap that is 0.09 eV narrower."]}, "run_times": {"this_property": ["Our DFT code, r²SCAN+U single point with Bader charges (26 atoms, 120 k-points, spin-polarised): 58 s on 16 vCPUs (AMD EPYC)."]}}